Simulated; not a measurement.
{"formula": "NaLiReCl6", "space_group": "P-31c", "property": "relaxed structure and formation energy", "method": {"name": "r²SCAN", "program": "dft", "known_error": "On oxides and halides in our tests, it missed measured formation enthalpies by 0.07 eV per atom and volumes by 1% on average. Its competing phases and elements may have used any of our builds. Put on one zero, their energies agreed within 0.13 meV per atom in nine of ten, but about one magnetic run in fifty ended in another state."}, "notes": ["A learned potential took the relaxation's first steps, and DFT finished it. No distortion of lower symmetry was looked for, except any that an order of spins or orbitals brings, so the crystal may be unstable against one.", "The values with spin–orbit coupling rest on a further run, with no atom moved and the spins started along c. All the others leave it out.", "The hull is built from a list of measured and predicted phases of these elements, in the same method. Most of those were relaxed by a learned potential and then loosely by DFT, which in a few left the potential's cell as it was.", "In our tests the cohesive energies of 22 transition metals missed by 0.4 eV per atom on average, and a compound carries its elements' errors in proportion.", "The formation energy is relative to bcc Na, bcc Li, hcp Re and Cl₂ molecules.", "Our list of phases has no other structure of this formula, so none was compared.", "Its gap is called direct or indirect in the zone of the magnetic cell, which is twice as large as the crystal's primitive cell and folds its bands.", "With spin–orbit coupling a gap in r²SCAN is usually too narrow, so it needn't be nearer the real one than the gap without.", "The magnetic orders were compared without spin–orbit coupling, which is strong on Re, and can change which is lowest.", "r²SCAN can choose the wrong magnetic order, or give one to a crystal that really has none."], "caution": "Some of these results are doubtful; see the notes after them.", "values": {"formation_energy_eV_per_atom": -1.434, "energy_above_hull_meV_per_atom": 0, "cohesive_energy_eV_per_atom": 3.43, "band_gap_eV": 1.95, "gap_is_direct": false, "least_direct_gap_eV": 1.96, "density_g_per_cm3": 3.38, "volume_Å3_per_atom": 23.44, "magnetic_order": "antiferromagnetic", "kind_of_order_is_decided_in_this_method": true, "net_moment_μB_per_formula_unit": 0.0, "formation_energy_with_spin_orbit_eV_per_atom": -1.427, "band_gap_with_spin_orbit_eV": 1.74, "dimensions_of_bonding": 3, "is_polar": false, "nearest_neighbours_Å": {"Re–Cl": 2.37, "Li–Cl": 2.54, "Na–Cl": 2.82}, "neighbours": {"Na": "6 Cl at 2.82 Å [NaCl₆ octahedron]", "Li": "6 Cl at 2.54 Å [LiCl₆ octahedron, angles 80 to 94°]", "Re": "6 Cl at 2.37 Å [ReCl₆ octahedron]", "Cl": "1 Re at 2.37 Å, 1 Li at 2.54 Å and 1 Na at 2.82 Å"}, "shortest_distances_of_other_pairs_Å": {"Li–Re": 3.67}, "lowest_mixture_of_other_formulas": [{"formula": "Na2ReCl6", "space_group": "P2_1/c", "share_of_atoms": 0.5, "formation_energy_eV_per_atom": -1.451, "structure_is_from": "Alexandria"}, {"formula": "ReCl4", "space_group": "P2/c", "share_of_atoms": 0.278, "formation_energy_eV_per_atom": -0.845, "structure_is_from": "the Materials Project"}, {"formula": "LiCl", "space_group": "Fm-3m", "share_of_atoms": 0.222, "formation_energy_eV_per_atom": -2.071, "structure_is_from": "the Materials Project"}], "energy_above_that_mixture_meV_per_atom": -14}, "structure": {"cell": {"a": 6.351, "c": 12.081}, "sites": [["Na", "2b", 0, 0, 0], ["Li", "2c", "1/3", "2/3", 0.25], ["Re", "2d", "2/3", "1/3", 0.25], ["Cl", "12i", 0.0211, 0.3698, 0.6371]], "relaxed_in": "r²SCAN", "before_relaxation": {"source": "a calculated one from the Alexandria database", "space_group": "P-31c", "cell": {"a": 6.431, "c": 12.33}, "sites": [["Na", "2b", 0, 0, 0], ["Li", "2c", "1/3", "2/3", 0.25], ["Re", "2d", "2/3", "1/3", 0.25], ["Cl", "12i", 0.023, 0.3728, 0.6389]]}}, "notes_on_the_results": {"notes": ["Through its 6 Cl, Na shares corners with 6 Li and 6 Re. Through its 6 Cl, Li shares edges with 3 Re, and corners with 6 Na. Through its 6 Cl, Re shares edges with 3 Li, and corners with 6 Na.", "Its band edges weren't searched for again with spin–orbit coupling, so its gap with that may be too wide.", "Without a U, the gap in r²SCAN of a compound with moments on an open d shell can be several times too narrow."]}, "run_times": {"relaxation_and_ground_state": ["The learned potential PET-MAD, first guess at the structure, which DFT may not use (18 atoms): 15 s on 4 vCPUs (AMD EPYC).", "r²SCAN single point, 4 runs (18 atoms, 32 k-points): from 12 s (light settings) to 24 s (spin-polarised) on 4 vCPUs (Intel Xeon), summing to 75 s.", "r²SCAN single point, 6 runs (spin-polarised): from 7 s (18 atoms, 108 k-points) to 22 s (36 atoms, 16 k-points, light settings) on 16 vCPUs, summing to 1.7 min.", "r²SCAN relaxation (18 atoms, 32 k-points, spin-polarised, 6 steps): 16 s on 16 vCPUs (Intel Xeon).", "r²SCAN single point with band energies, 3 runs (36 atoms, spin-polarised): from 18 s (12 k-points, bands at 12 k-points) to 1.7 min (54 k-points, bands at 61 k-points) on 16 vCPUs (Intel Xeon), summing to 3.2 min.", "r²SCAN+SOC single point with band energies (36 atoms, 12 k-points, bands at 12 k-points): 69 s on 16 vCPUs (Intel Xeon).", "Together these used 1.8 vCPU-hours."]}}